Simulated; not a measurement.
{"material": "amorphous Mo₅₂Ta₃₆B₁₂", "family": "amorphous metals", "design": {"base": "Mo", "second": "Ta", "second_percent": 36, "third": "B", "third_percent": 12, "fourth": null, "fourth_percent": 0}, "nominal_atomic_percent": {"B": 12.0, "Mo": 52.0, "Ta": 36.0}, "method": "One cell of this glass, which learned potentials quenched from the melt and DFT then relaxed. One cell's values scatter about the glass's. So fast a quench leaves more disorder than a real glass has, and the composition may really crystallise or unmix. VASP then calculated the cells in r²SCAN at one k-point, without spin. A cell counts as relaxed if no force is over 0.15 eV/Å. For the moduli, our DFT code relaxed the atoms of this cell further, to a tolerance of 0.01 eV/Å, in r²SCAN at one k-point, at VASP's volume and with spin treated as in VASP. Atoms moved by up to 0.32 Å, so the moduli are of a slightly different structure from the other values'. Our DFT code then relaxed the atoms again under each of six strains, at ±1%. A cell gives no moduli if an atom then moves by over 0.15 Å. One k-point is coarse for a metal, so a finer mesh could move the moduli either way. The moduli are Voigt's averages, an upper bound. Neighbours are counted within the mean of their solid-angle shells (but within 0.4 Å of the sum of their covalent radii for a pair of B or P with B, Si, P or Ge), and their means are over the atoms. The mean bond length averages each kind of bond's median. The formation energy is from the elements' crystals and molecules, whose runs had their own cutoff and k-meshes, with no correction.", "check_against_measurements": {"summary": "Against measurements on amorphous metals, this method's mean error, and its root-mean-square error in a change, were: density 3% high and 9% (31 cases); Young's modulus 9% low and 17% (58 cases, and 2 with no value). Over amorphous materials of all sorts, they were 1% high and 2% for 50 bond lengths, and 1% high and 13% for 53 coordination numbers. No formation energy or thermal conductivity was compared. Magnetisations were compared almost only for alloys rich in Fe, Co and Ni. The spins start parallel, so a dilute alloy can keep a moment here and really be no ferromagnet, as Co₄₅Y₅₅ did, with 0.12 T. Moduli for which DFT relaxed the atoms under strain, as here, weren't compared with measurements. In those that were, a learned potential proposed how the atoms shift, which relaxes them less fully, and so gives stiffer values. So this record's method is probably further below measured moduli, on average, than that comparison shows.", "properties": {"density": {"bar": "missed, with an error in a change of 9%, against a bar of 5.5% and 80% for predicting no change", "least_change_taken_as_resolved": "10%"}, "Young's modulus": {"bar": "unchecked", "least_change_taken_as_resolved": "22%"}}}, "atoms_in_the_cell": {"B": 12, "Mo": 52, "Ta": 36}, "density_g_per_cm3": 12.242, "youngs_modulus_gpa": 137.877, "mean_coordination": 12.44, "mean_bond_length_angstrom": 2.84, "formation_energy_ev_per_atom": 0.081, "bulk_modulus_gpa": 221.31, "shear_modulus_gpa": 49.377, "failures": [], "structure_from_the_learned_potential": {"cubic_cell_side_angstrom": 11.657, "positions_angstrom": {"B": [[4.028, 6.655, 2.678], [2.375, 6.538, 6.865], [11.182, 7.736, 0.773], [0.643, 0.273, 2.239], [1.975, 7.964, 7.704], [10.572, 8.422, 6.822], [10.498, 1.7, 9.933], [7.947, 11.31, 2.917], [10.141, 3.235, 9.208], [0.86, 4.192, 0.385], [1.356, 0.449, 6.728], [9.556, 4.38, 4.972]], "Mo": [[1.383, 1.03, 4.293], [6.32, 8.958, 0.201], [11.592, 11.507, 9.249], [11.142, 9.863, 1.746], [8.318, 2.472, 5.611], [1.145, 6.588, 11.246], [2.466, 2.058, 1.731], [0.756, 10.194, 3.983], [4.352, 4.484, 2.478], [11.619, 4.974, 4.13], [11.186, 2.66, 5.28], [10.918, 5.501, 1.509], [9.023, 11.576, 10.15], [5.039, 10.555, 9.06], [8.447, 4.852, 9.21], [5.123, 2.16, 1.566], [3.9, 1.192, 11.079], [2.879, 3.27, 8.865], [9.461, 1.49, 7.833], [2.967, 8.468, 4.027], [7.522, 8.987, 3.017], [3.968, 10.113, 11.444], [2.749, 6.183, 9.069], [6.44, 0.225, 10.941], [4.914, 7.92, 9.317], [6.874, 4.042, 3.007], [9.455, 10.107, 7.662], [11.639, 7.459, 3.065], [6.801, 3.441, 7.656], [5.196, 4.858, 9.425], [1.114, 2.125, 10.793], [1.957, 5.329, 1.996], [10.06, 4.265, 7.215], [3.882, 8.135, 6.675], [1.002, 7.783, 5.644], [8.558, 10.502, 0.858], [5.161, 2.002, 8.983], [8.927, 7.856, 1.115], [0.243, 2.754, 2.271], [6.966, 1.407, 3.79], [10.816, 0.211, 6.02], [8.784, 6.289, 3.503], [7.92, 8.252, 5.547], [2.895, 2.128, 6.563], [5.939, 4.019, 11.646], [8.167, 2.443, 10.153], [6.356, 9.472, 7.13], [6.445, 6.719, 7.735], [2.296, 3.42, 4.299], [8.916, 7.313, 8.099], [7.269, 0.297, 8.284], [10.114, 0.463, 3.307]], "Ta": [[7.642, 5.275, 5.915], [8.124, 11.222, 5.474], [9.472, 3.264, 2.966], [2.947, 10.95, 2.582], [7.737, 9.226, 9.74], [5.351, 3.559, 5.088], [3.082, 10.796, 5.825], [10.151, 9.242, 4.655], [1.827, 8.585, 1.176], [1.524, 11.211, 11.655], [4.022, 6.817, 0.103], [10.336, 3.424, 11.564], [0.46, 4.571, 9.648], [5.605, 6.957, 4.613], [4.192, 1.288, 3.98], [0.7, 9.861, 7.292], [5.539, 0.79, 6.408], [8.315, 4.849, 0.827], [10.975, 9.252, 10.618], [7.934, 1.642, 1.141], [0.384, 2.202, 8.033], [2.869, 5.918, 4.602], [6.991, 6.605, 10.702], [4.766, 8.734, 2.215], [5.833, 11.277, 1.823], [3.089, 4.126, 11.367], [6.359, 6.491, 1.862], [0.035, 7.087, 8.405], [2.202, 8.938, 9.772], [10.276, 6.476, 5.776], [1.193, 4.677, 6.76], [5.508, 10.162, 4.541], [10.683, 0.686, 0.491], [2.646, 0.289, 8.773], [4.237, 5.144, 6.994], [9.977, 6.557, 10.696]]}}, "structure_relaxed_by_dft": {"cubic_cell_side_angstrom": 11.642, "positions_angstrom": {"B": [[3.881, 6.705, 2.572], [2.264, 6.63, 6.839], [11.157, 7.637, 0.717], [0.592, 0.257, 2.205], [1.972, 8.076, 7.692], [10.453, 8.46, 6.729], [10.466, 1.703, 9.954], [7.91, 11.239, 3.041], [10.119, 3.282, 9.279], [1.008, 3.987, 0.474], [1.289, 0.6, 6.531], [9.685, 4.271, 5.25]], "Mo": [[1.432, 0.999, 4.198], [6.445, 8.871, 0.256], [11.517, 11.447, 9.298], [11.132, 9.79, 1.666], [8.343, 2.419, 5.741], [1.201, 6.526, 11.193], [2.514, 2.098, 1.665], [0.775, 10.17, 3.86], [4.334, 4.485, 2.462], [0.019, 4.94, 4.159], [11.273, 2.612, 5.387], [10.964, 5.441, 1.516], [8.997, 11.452, 10.179], [4.835, 10.708, 8.831], [8.166, 4.63, 9.12], [5.291, 2.151, 1.144], [3.744, 0.958, 11.025], [3.039, 3.251, 8.754], [9.401, 1.514, 7.926], [3.0, 8.516, 4.022], [7.476, 8.933, 3.14], [4.057, 9.854, 11.415], [2.755, 6.289, 9.002], [6.464, 0.029, 10.897], [4.923, 7.984, 9.262], [6.795, 3.97, 3.009], [9.451, 10.103, 7.7], [11.607, 7.419, 3.045], [6.469, 3.391, 7.614], [5.161, 5.039, 9.351], [1.128, 2.076, 10.792], [1.973, 5.327, 1.952], [10.262, 4.549, 7.493], [3.867, 8.188, 6.622], [0.97, 7.886, 5.628], [8.59, 10.357, 1.015], [5.309, 2.129, 9.616], [8.977, 7.688, 1.215], [0.191, 2.658, 2.308], [6.972, 1.43, 3.846], [10.76, 0.202, 6.009], [8.654, 6.312, 3.482], [8.011, 8.16, 5.814], [2.833, 2.263, 6.404], [6.005, 4.225, 0.003], [8.164, 2.362, 10.325], [6.216, 9.626, 7.03], [6.445, 6.759, 7.666], [2.26, 3.43, 4.181], [8.964, 7.185, 8.125], [7.182, 0.365, 8.295], [10.106, 0.495, 3.346]], "Ta": [[7.643, 5.163, 5.914], [8.106, 11.251, 5.55], [9.428, 3.354, 3.125], [3.008, 10.946, 2.531], [7.482, 9.211, 9.48], [5.204, 3.686, 5.089], [3.075, 10.886, 5.775], [10.031, 9.268, 4.492], [1.896, 8.457, 1.189], [1.507, 11.122, 0.022], [4.079, 6.803, 0.073], [10.382, 3.373, 11.62], [0.632, 4.534, 9.697], [5.52, 6.946, 4.585], [4.244, 1.415, 3.836], [0.707, 9.941, 7.234], [5.483, 0.906, 6.392], [8.345, 4.817, 0.859], [10.9, 9.149, 10.587], [8.016, 1.583, 1.249], [0.386, 2.206, 8.075], [2.735, 5.987, 4.57], [7.101, 6.632, 10.665], [4.808, 8.723, 2.217], [5.868, 11.234, 1.787], [3.265, 4.011, 11.291], [6.367, 6.461, 1.915], [0.034, 7.076, 8.301], [2.126, 9.002, 9.76], [10.237, 6.523, 5.653], [1.239, 4.671, 6.799], [5.568, 10.228, 4.505], [10.642, 0.617, 0.498], [2.548, 0.322, 8.617], [4.193, 5.32, 6.928], [10.055, 6.298, 10.565]]}}, "run_times": ["tight r²SCAN relaxation in our DFT code, 6 runs (100 atoms): 38 to 122 s each on 16 vCPUs (AMD EPYC, Intel Xeon).", "r²SCAN relaxations in our DFT code at a strain of each sign, 28 runs (100 atoms): 78 to 357 s each on 16 vCPUs (AMD EPYC, Intel Xeon)."]}